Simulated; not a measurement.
{"formula": "BiSc3S6", "space_group": "P2_1/m", "property": "phonon spectrum", "method": {"name": "harmonic phonons by finite displacements in r²SCAN", "program": "The DFT code for the forces and phonopy 4.13 for the interpolation, with our own scripts for the force constants and sums", "known_error": "In our tests of r²SCAN on insulators without moments, the highest optical frequency at Γ, without any longitudinal shift, was typically 1.3% from the measured one (91 crystals) and the entropy at 298 K 1.2% (62), with nine in ten within about 6 and 4%, but one soft polar mode was 30% too low."}, "notes": ["The force constants are from frozen waves at 8 distinct wavevectors, on a superlattice that is at least 7 Å across.", "The LO–TO splitting is from Born charges and ε∞ found by perturbation theory with r²SCAN.", "The optical frequencies at Γ are without the shift of the longitudinal modes.", "The sums over the modes are given whether or not the crystal survives to each temperature, and leave out anharmonicity and thermal expansion.", "An instability between the calculated wavevectors could be missed, as could a weak one to a uniform strain.", "The Debye temperature is that of a Debye spectrum with the same mean frequency, and can lie far from the usual one, which rests on the sound waves.", "The dispersion's lines are in the reciprocal axes of the conventional cell, and run from Γ up to the wave that doubles the primitive cell. A point with * is interpolated, which is least sure for the lowest branches, and can make a real mode imaginary. At ζ = 0 the longitudinal modes have their shift for that direction. On a superlattice under 10 Å across, a low mode with * can be off by half or more, as one was in our test of HfVGe. Here the interpolation may well make the lowest modes too soft.", "Wavevectors q are in the reciprocal axes of the conventional cell.", "The vibrations are calculated without spin–orbit coupling, which can shift them with such heavy atoms.", "The remaining notes are on the crystal's structure and ground state.", "Without spin–orbit coupling, the gap in r²SCAN of a compound of Pb, Bi or Po can be far wider than the real one, as it is in PbTe and Bi₂Te₃.", "With spin–orbit coupling a gap in r²SCAN is usually too narrow, so it needn't be nearer the real one than the gap without."], "caution": "Some of these results are doubtful; see the notes after them.", "structure": {"cell": {"a": 10.748, "b": 3.813, "c": 10.882, "beta": 109.63}, "sites": [["Bi", "2e", 0.0355, 0.25, 0.1917], ["Sc", "2e", 0.1607, 0.25, 0.5858], ["Sc", "2e", 0.4416, 0.25, 0.337], ["Sc", "2e", 0.6693, 0.25, 0.9953], ["S", "2e", 0.1223, 0.25, 0.97], ["S", "2e", 0.3911, 0.25, 0.5576], ["S", "2e", 0.4801, 0.25, 0.1144], ["S", "2e", 0.7215, 0.25, 0.7715], ["S", "2e", 0.7976, 0.25, 0.247], ["S", "2e", 0.9197, 0.25, 0.5837]], "relaxed_in": "r²SCAN", "starting_structure": "a calculated one from the Alexandria database"}, "values": {"has_imaginary_modes": false, "highest_frequency_cm-1": 385, "optical_frequencies_at_gamma_cm-1": [30, 32, 50, 58, 69, 81, 88, 98, 99, 115, 116, 119, 126, 130, 131, 144, 161, 169, 177, 177, 184, 193, 195, 202, 208, 213, 215, 215, 223, 226, 226, 231, 233, 237, 238, 238, 242, 246, 248, 254, 258, 260, 261, 265, 272, 278, 283, 284, 304, 309, 314, 317, 322, 339, 347, 351, 355], "highest_longitudinal_frequency_at_gamma_cm-1": 385, "frequencies_at_zone_boundary_cm-1": {"q = (1/2, 0, 0)": [20, 24, 32, 48, 49, 61, 62, 64, 82, 91, 98, 98, 103, 106, 117, 121, 125, 136, 149, 160, 169, 171, 178, 191, 199, 201, 209, 209, 214, 214, 216, 223, 224, 227, 229, 234, 235, 238, 243, 244, 247, 252, 254, 258, 260, 272, 273, 280, 283, 285, 289, 300, 305, 313, 329, 332, 340, 347, 359, 378], "q = (1/2, 0, 1/2)": [25, 27, 45, 51, 58, 61, 61, 69, 69, 88, 92, 102, 108, 113, 120, 123, 132, 135, 145, 156, 165, 165, 181, 191, 195, 205, 206, 212, 213, 215, 221, 223, 226, 228, 230, 231, 231, 238, 242, 243, 245, 254, 254, 260, 266, 272, 274, 275, 283, 287, 294, 301, 312, 312, 316, 330, 341, 359, 361, 371], "q = (0, 0, 1/2)": [27, 28, 38, 42, 57, 60, 65, 70, 76, 78, 101, 102, 114, 114, 116, 116, 120, 131, 152, 160, 166, 175, 183, 186, 195, 205, 212, 214, 215, 215, 217, 220, 227, 228, 228, 231, 236, 238, 238, 243, 245, 248, 253, 259, 261, 267, 272, 283, 283, 288, 295, 297, 310, 310, 332, 335, 341, 343, 368, 378], "q = (0, 1/2, 0)": [36, 36, 52, 52, 95, 95, 117, 117, 122, 122, 128, 128, 135, 135, 145, 145, 163, 163, 171, 171, 183, 183, 202, 202, 205, 205, 207, 207, 213, 213, 217, 217, 228, 228, 232, 232, 247, 247, 252, 252, 254, 254, 261, 261, 275, 275, 280, 280, 287, 287, 294, 294, 306, 306, 309, 309, 312, 312, 329, 329], "q = (1/2, 1/2, 0)": [36, 36, 53, 53, 93, 93, 118, 118, 122, 122, 129, 129, 139, 139, 147, 147, 152, 152, 169, 169, 184, 184, 199, 199, 209, 209, 211, 211, 216, 216, 219, 219, 227, 227, 239, 239, 244, 244, 246, 246, 248, 248, 261, 261, 276, 276, 281, 281, 284, 284, 295, 295, 305, 305, 310, 310, 314, 314, 329, 329], "q = (0, 1/2, 1/2)": [38, 38, 52, 52, 96, 96, 116, 116, 122, 122, 130, 130, 132, 132, 148, 148, 159, 159, 172, 172, 184, 184, 203, 203, 205, 205, 209, 209, 214, 214, 220, 220, 232, 232, 236, 236, 243, 243, 248, 248, 249, 249, 263, 263, 274, 274, 280, 280, 286, 286, 293, 293, 305, 305, 309, 309, 312, 312, 332, 332], "q = (1/2, 1/2, 1/2)": [39, 39, 53, 53, 97, 97, 116, 116, 121, 121, 128, 128, 135, 135, 144, 144, 160, 160, 169, 169, 184, 184, 202, 202, 206, 206, 213, 213, 215, 215, 226, 226, 229, 229, 239, 239, 240, 240, 244, 244, 256, 256, 260, 260, 269, 269, 277, 277, 284, 284, 297, 297, 306, 306, 308, 308, 314, 314, 332, 332]}, "dispersion_cm-1": {"(ζ, 0, 0)": {"ζ = 0": [0, 0, 0, 30, 32, 50, 59, 69, 87, 88, 99, 99, 115, 116, 119, 126, 130, 132, 144, 164, 169, 177, 184, 190, 195, 198, 202, 209, 213, 215, 215, 223, 226, 227, 231, 233, 237, 238, 242, 245, 248, 250, 254, 257, 261, 263, 272, 278, 283, 283, 304, 305, 309, 314, 317, 336, 339, 351, 355, 377], "ζ = 1/4*": [15, 22, 26, 39, 40, 53, 60, 67, 83, 87, 98, 99, 104, 116, 118, 124, 133, 135, 146, 161, 170, 170, 180, 191, 199, 201, 205, 211, 213, 213, 216, 221, 225, 228, 230, 234, 236, 238, 241, 243, 247, 254, 254, 259, 261, 266, 272, 279, 283, 284, 296, 303, 306, 315, 323, 335, 337, 352, 356, 377], "ζ = 1/2": [20, 24, 32, 48, 49, 61, 62, 64, 82, 91, 98, 98, 103, 106, 117, 121, 125, 136, 149, 160, 169, 171, 178, 191, 199, 201, 209, 209, 214, 214, 216, 223, 224, 227, 229, 234, 235, 238, 243, 244, 247, 252, 254, 258, 260, 272, 273, 280, 283, 285, 289, 300, 305, 313, 329, 332, 340, 347, 359, 378]}, "(0, ζ, 0)": {"ζ = 0": [0, 0, 0, 30, 43, 50, 58, 77, 81, 88, 99, 99, 115, 116, 119, 126, 130, 131, 144, 161, 177, 177, 184, 193, 194, 195, 202, 208, 213, 215, 223, 225, 226, 226, 231, 235, 237, 238, 238, 246, 248, 254, 257, 260, 261, 261, 265, 278, 283, 284, 304, 309, 314, 317, 322, 339, 347, 351, 355, 364], "ζ = 1/4*": [33, 34, 43, 70, 74, 83, 88, 94, 113, 116, 121, 127, 127, 132, 143, 147, 150, 161, 171, 173, 173, 182, 187, 188, 196, 202, 207, 208, 209, 213, 214, 221, 228, 228, 237, 237, 239, 241, 252, 254, 254, 255, 257, 265, 266, 268, 275, 280, 283, 285, 294, 296, 304, 307, 308, 321, 324, 330, 333, 353], "ζ = 1/2": [36, 36, 52, 52, 95, 95, 117, 117, 122, 122, 128, 128, 135, 135, 145, 145, 163, 163, 171, 171, 183, 183, 202, 202, 205, 205, 207, 207, 213, 213, 217, 217, 228, 228, 232, 232, 247, 247, 252, 252, 254, 254, 261, 261, 275, 275, 280, 280, 287, 287, 294, 294, 306, 306, 309, 309, 312, 312, 329, 329]}, "(0, 0, ζ)": {"ζ = 0": [0, 0, 0, 30, 32, 50, 67, 69, 83, 88, 99, 99, 115, 116, 119, 126, 131, 134, 144, 169, 169, 177, 177, 184, 194, 195, 202, 213, 215, 215, 221, 223, 226, 227, 231, 233, 237, 238, 239, 242, 248, 254, 256, 257, 261, 265, 272, 278, 283, 283, 298, 304, 309, 317, 321, 327, 346, 351, 355, 385], "ζ = 1/4*": [22, 24, 29, 41, 41, 50, 69, 72, 77, 86, 87, 109, 110, 114, 115, 124, 131, 137, 150, 161, 167, 176, 179, 181, 195, 204, 207, 213, 213, 215, 220, 223, 226, 227, 230, 232, 232, 238, 242, 244, 245, 253, 254, 254, 264, 267, 272, 277, 283, 289, 294, 300, 307, 317, 326, 331, 340, 350, 361, 382], "ζ = 1/2": [27, 28, 38, 42, 57, 60, 65, 70, 76, 78, 101, 102, 114, 114, 116, 116, 120, 131, 152, 160, 166, 175, 183, 186, 195, 205, 212, 214, 215, 215, 217, 220, 227, 228, 228, 231, 236, 238, 238, 243, 245, 248, 253, 259, 261, 267, 272, 283, 283, 288, 295, 297, 310, 310, 332, 335, 341, 343, 368, 378]}}, "density_of_states": {"bin_width_cm-1": 20, "percent_of_modes": [0, 3, 3, 3, 4, 5, 7, 5, 5, 6, 10, 10, 11, 7, 7, 7, 4, 2, 1, 0]}, "mean_frequency_cm-1": 205, "mean_frequency_by_element_cm-1": {"Bi": 67, "Sc": 198, "S": 232}, "debye_temperature_of_the_mean_frequency_K": 394, "widest_gap_cm-1": 0, "zero_point_energy_meV_per_atom": 38.2, "vibrational_free_energy_meV_per_atom": {"50 K": 38, "100 K": 35, "200 K": 19, "298 K": -7, "600 K": -127, "1000 K": -346}, "vibrational_entropy_J_per_K_mol_atoms": {"50 K": 2.9, "100 K": 8.9, "200 K": 20.7, "298 K": 29.4, "600 K": 46.0, "1000 K": 58.6}, "isochoric_heat_capacity_J_per_K_mol_atoms": {"50 K": 5.0, "100 K": 13.0, "200 K": 20.5, "298 K": 22.7, "600 K": 24.4, "1000 K": 24.7}, "isochoric_specific_heat_at_298_K_J_per_g_K": 0.424, "mean_on_site_force_constant_N_per_m": {"Bi": 81, "Sc": 120, "S": 110}, "rms_displacement_along_one_axis_at_298_K_Å": null, "rms_displacement_along_one_axis_at_0_K_Å": null, "rms_displacement_by_axis_at_298_K_Å": null}, "ground_state": {"method": "r²SCAN", "program": "dft", "energy_above_hull_meV_per_atom": 47, "magnetic_order": "none"}, "notes_on_the_results": {"notes": ["No mode is imaginary at the wavevectors that were calculated. Between them the interpolation dips to 8i cm⁻¹ in a few modes, which is probably its own error.", "The zone's boundary is listed only where a wave doubles the cell. The softest mode there has 86% of its kinetic energy on Bi, and moves the atoms mostly along b. Bi moves furthest.", "The spectrum has no gap wider than 6 cm⁻¹.", "The displacements are unsettled and may be far off, and the sums at 50 to 200 K are less sure than the rest, since they rest on the longest waves, which the interpolation makes too soft."]}, "run_times": {"this_property": ["r²SCAN single point, 161 runs: from 16 s (20 atoms, 96 k-points) to 3.6 min (40 atoms, 48 k-points) on 16 vCPUs, summing to 3.4 h.", "r²SCAN DFPT permittivity and Born charges with their ground state (20 atoms, 40 k-points, further k-points of its own for the field's response): 67 s on 4 vCPUs (AMD EPYC 9R45).", "phonopy, phonon spectrum and thermal properties from given force constants (20 atoms): 5 s on 4 vCPUs (AMD EPYC).", "phonopy, phonon density of states from given force constants (20 atoms): 3 s on 4 vCPUs (AMD EPYC).", "phonopy, phonon dispersion from given force constants (20 atoms): 2 s on 4 vCPUs (AMD EPYC).", "Together these used 54 vCPU-hours."]}}